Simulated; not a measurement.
{"formula": "LaFeO3", "space_group": "Imma", "property": "altermagnetism and spin splitting", "method": {"name": "r²SCAN+U (U = 2.5 eV on Fe)", "program": "our DFT code", "known_error": "Its classing of a given order agreed with a second analysis for all 137 antiferromagnets in our tests, and r²SCAN overstated the largest splitting by 40% in the one metal that we set against photoemission (Yang et al., arXiv:2405.12575)."}, "notes": ["In the calculated order, spins are opposed in all of the Fe–Fe pairs at 3.93 Å and in none at 5.54 Å. The real crystal's pattern can be another.", "These calculations were built for searches that have targets. A number that is said to meet or count for no target, or not to be judged, is one that we don't rely on.", "The remaining notes are on the crystal's structure and ground state.", "In our tests on oxides, the gap in r²SCAN with a U missed measured ones by 0.5 eV on average, and was about as often too wide as too narrow.", "r²SCAN+U can choose the wrong magnetic order, or give one to a crystal that really has none."], "values": {"is_altermagnet": true, "largest_spin_moment_within_a_sphere_μB": 3.92, "wave_type": "d", "mean_splitting_in_the_top_1_eV_of_filled_states_eV": 0.041, "mean_splitting_in_the_bottom_1_eV_of_empty_states_eV": 0.014, "largest_splitting_in_those_filled_states_eV": 0.222, "is_clearly_below_other_sorts_of_order": true, "best_other_order_less_best_altermagnet_meV_per_magnetic_atom": 66}, "measured": ["Measured on LaFeO3 (Pnma): ordered moment 4 μB (for Fe, 290 K, neutron powder diffraction).", "Measured on LaFeO3 (orthorhombic perovskite, Pnma): ordered moment 4.6 μB (for Fe).", "Measured on LaFeO3 (Pnma): ordered moment 4.6 μB (for Fe)."], "structure": {"cell": {"a": 5.538, "b": 7.853, "c": 5.597}, "sites": [["La", "4e", 0, 0.25, 0.4915], ["Fe", "4a", 0, 0, 0], ["O", "4e", 0, 0.25, 0.9167], ["O", "8g", 0.25, 0.0458, 0.25]], "relaxed_in": "r²SCAN+U (U = 2.5 eV on Fe)", "starting_structure": "a calculated one from the Open Quantum Materials Database"}, "ground_state": {"method": "r²SCAN+U", "program": "our DFT code", "energy_above_hull_meV_per_atom": 0, "magnetic_order": "antiferromagnetic"}, "repeats": [{"of": "an analysis of altermagnetism", "report": ["VASP calculated it again in r²SCAN+U, from its magnetic order and with no atom moved. The largest moment in an atom's sphere is 3.96 μB, where it was 3.92.", "Spin symmetry: it is an altermagnet, of d-wave type. No translation or inversion takes one spin's atoms to the other's, but a twofold rotation does. So the two spins' bands are split, with a sign that changes across two surfaces through Γ. VASP made no search of its own for magnetic orders. It recalculated the altermagnet and the ground state's best order that isn't one, with 1 more of that sort which the ground state had put up to 25 meV per Fe higher still. Against the altermagnet, the lowest of those rivals lies 60 meV per Fe higher. That compares the best order of each sort on the structure and k-points of the search's rougher runs, and so leaves out what each gains by relaxing. The order that alternates from cell to cell across the (010) planes lies 80 meV per Fe higher. The ground state's other ways to double the cell weren't repeated. In these runs a rival order and the altermagnet ended with other moments or orbitals than in our DFT code. VASP's lead isn't judged, since an order that might set it wasn't compared in the same state in both codes.", "Spin splitting (r²SCAN+U, without spin–orbit coupling): a state in the top 1 eV of the valence bands lies 0.042 eV on average from the same band of the other spin at its k-point, and one in the bottom 1 eV of the conduction bands 0.015 eV. The mean is over a mesh of 1,009 k-points that is skewed to keep off the planes where symmetry allows no splitting. The largest splitting found among those filled states is 0.22 eV, between −0.82 and −0.59 eV from the valence top, at a point near k = (0.31, 0.52, 0.35). Bands are paired in order of energy, which understates a splitting where they cross. Here k is in the reciprocal axes of the conventional cell."], "run_times": {"this_calculation": ["Our DFT code, r²SCAN+U single point (10 atoms, 4×4×4 k-mesh, spin-polarised): 11 s on 4 vCPUs (AMD EPYC)."]}}], "notes_on_the_results": {"notes": ["It is an altermagnet, of d-wave type. No translation or inversion takes one spin's atoms to the other's, but a twofold rotation does. So the two spins' bands are split, with a sign that changes across two surfaces through Γ. Of the orders that were searched, the best that isn't an altermagnet lies 66 meV per Fe higher. That compares the best order of each sort on the structure and k-points of the search's rougher runs, and so leaves out what each gains by relaxing. An order that alternates from cell to cell is no altermagnet. For each of the 4 distinct ways to double the cell, the one that is most like this order was also run, with no atom moved from this order's own relaxed structure. The lowest of those, which alternates across the (010) planes, lies 70 meV per Fe higher. The energy that is given for the best other order counts the lowest of the doubled cells too.", "The splittings leave out spin–orbit coupling, and are between each band and the same band of the other spin at its k-point. A mean splitting is over a mesh of 1,009 k-points that is skewed to keep off the planes where symmetry allows no splitting. The largest splitting found in the top 1 eV of the filled states is 0.22 eV, between −0.84 and −0.62 eV from the valence top, at a point near k = (0.31, 0.52, 0.35). Bands are paired in order of energy, which understates a splitting where they cross. Here k is in the reciprocal axes of the conventional cell."]}, "run_times": {"this_property": ["Our DFT code, r²SCAN+U single point with band energies (10 atoms, 300 k-points, bands at 504 k-points, spin-polarised): 20 s on 16 vCPUs (AMD EPYC).", "Our DFT code, r²SCAN+U single point (10 atoms, 6×6×6 k-mesh, spin-polarised): 17 s on 4 vCPUs (AMD EPYC).", "Our DFT code, r²SCAN+U single point, 4 runs (20 atoms, 108 k-points, spin-polarised): 9 to 16 s each on 16 vCPUs (AMD EPYC), summing to 49 s.", "Together these used 20 vCPU-minutes."]}}